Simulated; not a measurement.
{"molecule": "Sc(tBu)Cl2", "what": "The cross section and rate for the ionisation of (tert-butyl)dichloroscandium by electrons, with its polarisability, in the gas", "formula": "C4H9Cl2Sc", "ligands": {"tBu": "tert-butyl"}, "about": "Each species is calculated as one molecule in vacuum, in its lowest form found. Molecules are chosen to fill series, and some have never been made.", "note": "Sc(tBu)Cl2 has 1 further Sc–C contact at a bonding distance (2.39 Å).", "series": ["The ions of M(tBu)Cl2, in the gas", "The ions of ScCl2X, in the gas"], "method": {"structure": "The lowest form found of the neutral, a singlet, from starts that the learned potential OrbMol-v2 proposed. It was relaxed in ωB97X-D3(BJ), in PySCF.", "cross_section": "The binary-encounter-Bethe (BEB) model of Kim and Rudd (Phys. Rev. A 50, 3954), a formula with no fitted constant, on the binding and kinetic energies of Hartree–Fock orbitals from PySCF 2.15.1. Those are in def2-TZVP. The level with the largest share (99%) of the orbital that ωB97X-D3(BJ)'s ion lacks is moved to ωB97M-V's vertical ionisation energy, as is any that lies above that, and the others keep Hartree–Fock's energies, which are often too deep. The rates depend strongly on those levels, so they're rougher than the peak. It's the total over all the ions that a collision gives, but leaves out excitation followed by autoionisation. Orbitals of like energies are listed together. Atoms beyond Ne have that basis uncontracted, and SBKJC core potentials, after Huo and Kim (Chem. Phys. Lett. 319, 576). Ionisation from those cores is left out.", "on_G₀W₀'s_levels": "The same sum, on ωB97X-D3(BJ)'s orbitals in that basis, with their binding energies from PySCF's G₀W₀ (density-fitted, by analytic continuation), and with no level moved. Each estimates a band of the photoelectron spectrum, without spin–orbit coupling, though beyond about 20 eV a real band often breaks up into satellites. Levels that DFT puts deeper than 40 eV only keep DFT's energies, and are marked so. A level's make-up is Löwdin's, in the free atoms' orbitals.", "dipole_and_polarisability": "ωB97M-V without its VV10 term, in PySCF, with all electrons in x2c-TZVPPall and diffuse functions. The polarisability is the electronic part alone, from the dipole in small static fields."}, "checks_against_measurements": ["On 1 measured peak cross section of a transition metal's compound, BEB on Hartree–Fock's levels is off by 0.30 Å² (2.0%), but that is too few to judge. BEB on G₀W₀'s levels is off by 9.7%.", "The rates, and the cross sections away from the peak, aren't checked.", "On 23 measured first photoelectron bands of transition metals' compounds (mostly closed shells), G₀W₀ is off by a mean of 0.25 eV (2.6%) and at most 0.7 eV, which passes the limit of 5% that was set beforehand. Their deeper levels aren't checked.", "On 16 measured polarisabilities (of hydrides, halides, three metallocenes and OsO4), ωB97M-V is off by a mean of 0.31 Å³ (3.6%), which passes the limit of 6% that was set beforehand, as do its trends. It had no case like this one, so this counts as unchecked."], "vertical_ionisation_energy_eV": {"ωB97M-V": 8.42, "PBE0-D3(BJ)": 8.25, "r²SCAN-D4": 8.11, "B2GP-PLYP-D3(BJ)": 8.35, "CCSD(T)": 8.44}, "Hartree–Fock_orbitals_[binding_eV,kinetic_eV,electrons]": [[9.3, 38.7, 2, "moved to the ionisation energy"], [12.2, 22.6, 6], [12.4, 22.8, 2], [12.9, 27.3, 2], [13.3, 32.6, 4], [13.6, 25.9, 2], [14.5, 27.8, 2], [14.8, 27.0, 2], [15.5, 26.2, 2], [16.5, 26.1, 2], [17.3, 24.9, 4], [20.5, 35.4, 2], [25.5, 34.5, 2], [26.3, 34.7, 2], [28.5, 15.8, 4], [29.7, 34.6, 2], [45.3, 56.7, 6], [72.9, 32.5, 2], [305.7, 435.9, 8]], "BEB_cross_section_Å²": {"10 eV": 0.282, "12 eV": 0.633, "15 eV": 2.65, "20 eV": 7.28, "30 eV": 13.7, "50 eV": 18.9, "70 eV": 20.0, "100 eV": 19.3, "200 eV": 15.2, "500 eV": 8.86, "1000 eV": 5.35}, "its_peak": {"eV": 72, "Å²": 20.0}, "BEB_rate_coefficient_for_Maxwellian_electrons_m³_per_s": {"kT = 2 eV": {"value": 5e-16, "with_the_methods'_highest_and_lowest_ionisation_energies": [5e-16, 5.7e-16]}, "kT = 3 eV": {"value": 3.9e-15, "with_the_methods'_highest_and_lowest_ionisation_energies": [3.9e-15, 4.2e-15]}, "kT = 5 eV": {"value": 2.6e-14, "with_the_methods'_highest_and_lowest_ionisation_energies": [2.6e-14, 2.7e-14]}, "kT = 10 eV": {"value": 1.4e-13, "with_the_methods'_highest_and_lowest_ionisation_energies": [1.4e-13, 1.4e-13]}}, "on_G₀W₀'s_levels": {"G₀W₀_levels_[binding_eV,kinetic_eV,electrons,make-up]": [[8.6, 42.5, 2, "56% C 2p"], [11.4, 23.0, 4, "94% Cl 3p"], [11.6, 23.4, 4, "86% Cl 3p"], [12.0, 28.1, 2, "88% Cl 3p"], [12.4, 34.1, 2, "71% C 2p, 21% H 1s"], [12.5, 30.0, 4, "45% Cl 3p, 34% C 2p"], [13.8, 28.2, 4, "60% C 2p, 38% H 1s"], [14.6, 26.8, 2, "61% C 2p, 34% H 1s"], [15.4, 26.9, 2, "70% C 2p, 24% H 1s"], [16.1, 25.5, 4, "64% C 2p, 30% H 1s"], [18.4, 36.4, 2, "42% C 2p, 28% C 2s"], [22.5, 35.4, 2, "47% C 2s, 33% H 1s"], [23.2, 35.6, 2, "49% C 2s, 32% H 1s"], [23.7, 16.0, 4, "90% Cl 3s"], [25.6, 35.4, 2, "62% C 2s, 20% H 1s"], [39.3, 56.0, 6, "98% Sc 3p"], [62.4, 32.1, 2, "97% Sc 3s", "DFT's"], [279.9, 435.5, 8, "99% C 1s", "DFT's"]], "BEB_cross_section_Å²": {"10 eV": 0.229, "12 eV": 0.782, "15 eV": 3.6, "20 eV": 8.87, "30 eV": 16.0, "50 eV": 21.5, "70 eV": 22.4, "100 eV": 21.6, "200 eV": 16.8, "500 eV": 9.72, "1000 eV": 5.85}, "its_peak": {"eV": 70, "Å²": 22.4}, "BEB_rate_coefficient_for_Maxwellian_electrons_m³_per_s": {"kT = 2 eV": 6e-16, "kT = 3 eV": 4.8e-15, "kT = 5 eV": 3.2e-14, "kT = 10 eV": 1.6e-13}, "agreement": "Its first level, at 8.57 eV, is 2% above ωB97M-V's vertical ionisation energy. Its peak is 12% above that on Hartree–Fock's levels, and its rate at kT = 3 eV is 24% above theirs."}, "in_ωB97M-V": {"dipole_moment_D": 3.34, "mean_polarisability_Å³": 17.0}, "atoms_in_ωB97X-D3(BJ)_Å": "Sc 0.000 0.000 0.000; C 0.395 0.190 -3.104; C 0.990 -0.383 -1.821; C 1.990 0.601 -1.180; C 1.613 -1.762 -2.010; H -0.074 1.175 -2.944; H 1.164 0.312 -3.892; H -0.381 -0.480 -3.508; H 1.538 1.603 -0.994; H 2.400 0.219 -0.215; H 2.878 0.802 -1.801; H 0.867 -2.479 -2.389; H 2.013 -2.173 -1.068; H 2.444 -1.739 -2.742; Cl 0.400 -1.546 1.672; Cl -1.614 1.654 -0.079", "run_times": ["ωB97X-D3(BJ) relaxations of a neutral species, with its vibrations, and its single points in four functionals and with spin–orbit coupling, and its ions at that structure, its Hartree–Fock orbitals and its dipole in small fields, in PySCF (16 atoms): 1,012 s on 8 vCPUs (Intel Xeon).", "ωB97X-D3(BJ) single points of a neutral and its cation, with the neutral's Hartree–Fock orbitals and G0W0 levels, in PySCF (16 atoms): 134 s on 8 vCPUs (Intel Xeon)."]}